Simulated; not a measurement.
{"formula": "Tl2Hg3Te4", "space_group": "C2/c", "property": "the gap and the moments in HISS, a hybrid with two range separations", "method": {"name": "a middle-range hybrid, starting from the crystal as relaxed in r²SCAN+rVV10", "program": "dft", "run_in": "HISS", "in_general": "HISS has exact exchange only at middle range (Lucero et al., 2012). Spin–orbit coupling and zero-point motion are left out. Allowing for those, in our tests it usually beat HSE06 in main-group semiconductors above 1.5 eV (tetrahedral ones mostly within 0.3), copper and silver halides, and wide-gap ionic crystals, though there it stays too narrow. Narrower gaps were too wide, and transition-metal oxides' by up to 3 eV. The DFT code gives the levels and the moments, and our own scripts find the band edges among them.", "caveats": ["Spin–orbit coupling, which is left out, may narrow this gap. In our tests on 202 insulators with thallium, pooled over methods from PBE and r²SCAN to hybrids and G₀W₀, it took 0.15 eV off the gap in the median, and up to 1.0.", "The authors of HISS fitted its three parameters partly to the band gaps of a small set of solids, and this crystal may have been among them."]}, "notes": ["The DFT code calculated the crystal as relaxed in r²SCAN+rVV10, with no atom moved, in HISS, which has exact exchange only at middle range, on PBE: at most 36%, where two electrons are 0.8 Å apart, and none where they meet or are far apart."], "structure": {"cell": {"a": 12.718, "b": 7.432, "c": 13.809, "beta": 117.38}, "sites": [["Tl", "8f", 0.1561, 0.0887, 0.0424], ["Hg", "4e", 0, 0.1399, 0.25], ["Hg", "8f", 0.0571, 0.3749, 0.6521], ["Te", "8f", 0.1064, 0.3658, 0.4368], ["Te", "8f", 0.1872, 0.0964, 0.7698]], "relaxed_in": "r²SCAN+rVV10", "starting_structure": "a measured one from the Crystallography Open Database"}, "values": {"band_gap_by_HISS_in_eV": 1.57, "excess_of_the_least_direct_gap_over_the_band_gap_by_HISS_in_eV": 0}, "notes_on_the_results": {"notes": ["Band gap (HISS): 1.57 eV, direct, at Γ. Spin–orbit coupling, which is left out, may narrow this gap. In our tests on 202 insulators with thallium, pooled over methods from PBE and r²SCAN to hybrids and G₀W₀, it took 0.15 eV off the gap in the median, and up to 1.0. r²SCAN+rVV10's own gap is 0.96 eV, and direct."]}, "run_times": {"this_calculation": ["HISS single point with band energies (18 atoms, 30 k-points, bands at 8 k-points): 8.7 min on 32 vCPUs (Intel Xeon)."]}}